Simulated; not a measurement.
{"material": "amorphous Cu₂₂.₅Nb₂₂.₅Ti₂₂.₅Zr₂₂.₅Co₁₀", "nominal_atomic_percent": {"Co": 10.0, "Cu": 22.5, "Nb": 22.5, "Ti": 22.5, "Zr": 22.5}, "how_its_cells_were_made": "The learned potential PET-OMat-S 1.0 cooled 6 melts of about 100 atoms (starting temperature 1800 to 2000 K) at 14 to 15 K/ps, with its pressure corrected to DFT's, to 45% of their starting temperature, and then to 300 K in a few ps. VASP, in r²SCAN at one k-point, with collinear spin from a ferromagnetic start, then relaxed each glass's atoms and volume at 0 K. So fast a quench leaves more disorder than a real glass has, and the composition may really crystallise or unmix.", "cell": "Number 4 of 6. One cell's values scatter about the glass's.", "atoms_in_the_cell": {"Co": 10, "Cu": 23, "Nb": 23, "Ti": 23, "Zr": 23}, "structure": {"method": "A learned potential's quench, relaxed in r²SCAN by VASP.", "cubic_cell_side_angstrom": 11.977, "positions_angstrom": {"Co": [[6.35, 6.93, 10.93], [0.99, 2.58, 11.13], [8.92, 9.44, 5.19], [4.81, 5.1, 9.9], [1.87, 3.82, 3.13], [6.76, 1.34, 3.28], [3.67, 9.94, 10.46], [7.62, 6.64, 2.69], [6.26, 11.08, 2.31], [1.24, 6.92, 11.01]], "Cu": [[3.95, 5.61, 7.49], [4.21, 10.16, 5.27], [4.54, 3.55, 6.05], [1.07, 0.45, 6.66], [2.43, 1.78, 8.96], [9.82, 0.44, 8.47], [5.87, 2.87, 10.65], [7.92, 3.44, 0.2], [4.45, 8.0, 0.26], [10.18, 4.17, 1.0], [10.26, 2.76, 11.12], [3.8, 4.3, 1.75], [1.65, 9.15, 9.45], [11.81, 9.57, 11.29], [6.03, 11.81, 5.13], [2.64, 11.36, 8.44], [2.0, 11.01, 4.68], [9.59, 8.84, 0.38], [9.09, 1.92, 4.11], [3.29, 5.78, 11.86], [5.32, 11.41, 7.69], [7.47, 11.28, 8.9], [5.95, 4.98, 4.58]], "Nb": [[7.01, 2.59, 5.42], [3.62, 9.28, 2.68], [4.85, 7.42, 5.48], [11.61, 9.82, 4.0], [6.58, 9.46, 6.61], [2.2, 8.1, 4.67], [8.96, 8.98, 7.85], [9.14, 6.16, 7.8], [3.62, 7.26, 9.83], [1.71, 6.77, 6.86], [11.14, 3.27, 3.27], [1.91, 1.67, 4.0], [11.46, 0.42, 3.76], [10.31, 6.03, 2.98], [4.21, 0.07, 3.23], [9.46, 4.64, 5.26], [5.98, 1.68, 1.05], [9.1, 3.23, 7.89], [11.46, 4.92, 7.36], [10.61, 5.1, 10.16], [6.72, 4.63, 7.04], [0.56, 5.48, 4.38], [0.04, 1.65, 1.25]], "Ti": [[8.53, 6.0, 0.66], [10.66, 10.78, 6.25], [5.78, 5.03, 0.25], [1.02, 9.64, 6.76], [2.15, 8.88, 0.15], [3.28, 5.23, 4.55], [4.63, 2.73, 3.6], [10.83, 10.85, 1.44], [0.19, 8.24, 2.2], [4.36, 3.28, 8.54], [9.49, 10.25, 10.12], [11.11, 6.95, 0.1], [4.4, 10.82, 0.63], [3.38, 3.19, 11.1], [11.96, 11.04, 8.81], [9.21, 8.5, 2.96], [1.63, 11.1, 2.06], [8.66, 7.51, 10.29], [6.59, 1.83, 8.04], [10.85, 0.28, 11.13], [2.31, 6.63, 2.14], [9.24, 1.5, 1.48], [6.31, 9.3, 3.83]], "Zr": [[6.23, 7.03, 8.23], [11.47, 7.75, 8.97], [7.76, 7.04, 5.23], [8.67, 11.33, 3.52], [7.76, 11.22, 0.39], [3.75, 0.94, 6.32], [8.24, 0.13, 6.47], [7.68, 3.94, 2.81], [11.84, 2.26, 8.89], [10.91, 7.6, 5.71], [0.93, 4.55, 0.75], [1.8, 3.53, 6.45], [1.73, 11.9, 11.06], [6.06, 9.36, 10.04], [8.12, 1.37, 10.43], [4.87, 0.4, 10.14], [2.94, 1.68, 1.29], [3.75, 9.06, 7.62], [5.11, 6.69, 2.65], [6.91, 8.48, 0.97], [10.94, 2.07, 6.02], [7.58, 4.67, 9.89], [1.66, 4.91, 9.4]]}}, "density": {"method": "The volume that VASP's r²SCAN gave after the learned potential's quench.", "known_error": "Against 31 measured amorphous metals it was 3% high on average, and its root-mean-square error in a change was 9%.", "g_per_cm3": 7.14}}